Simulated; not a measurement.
{"formula": "LaFe4P12", "space_group": "Im-3", "property": "pair of antisites", "of": {"defect": "Fe and La on each other's sites", "charge": 0}, "method": {"name": "r²SCAN supercell, relaxed in a fixed cell", "program": "dft", "known_error": "It wasn't checked against measurement; in our tests larger cells changed it by up to 0.52 eV, and may change it by more where the two atoms aren't neighbours or leave their sites."}, "values": {"energy_to_exchange_two_nearby_atoms_eV": null}, "structure": {"cell": {"a": 7.804}, "sites": [["La", "2a", 0, 0, 0], ["Fe", "8c", 0.25, 0.25, 0.25], ["P", "24g", 0, 0.1514, 0.3537]], "relaxed_in": "r²SCAN", "starting_structure": "a measured one from the Crystallography Open Database"}, "ground_state": {"method": "r²SCAN", "program": "dft", "energy_above_hull_meV_per_atom": 0, "magnetic_order": "none"}, "notes_on_the_results": {"notes": ["Its energy isn't settled. It seems to shift the Fermi level of so small a supercell, which can make its energy far too high. In a supercell of 68 atoms that repeats every 11.0 Å, the calculation gave 7.25 eV for the exchange of Fe–La (3.38 Å). The cell's net moment changed by 2.45 μB. A lone swap's energy in this crystal may be very different, so nothing here counts as a value. A learned potential (PET-OMat) gave DFT its first guess.", "The remaining notes are on the crystal's structure and ground state.", "The ground state's Fermi level lies about 1.0 eV below a gap of about 0.4 eV, with 1 hole between them for every 17 atoms."]}, "run_times": {"this_property": ["The learned potential PET-OMat, relaxations of a supercell with an antisite pair (68 atoms, 1 defect position): 65 s on 16 vCPUs (AMD EPYC).", "r²SCAN relaxation in a fixed cell, 5 runs (68 atoms, 16 k-points): from 22 s (5 steps) to 5.5 min (spin-polarised, 6 steps) on 16 vCPUs, summing to 8.6 min.", "r²SCAN single point, 7 runs: from 9 s (17 atoms, 864 k-points) to 21 min (68 atoms, 6×6×6 k-mesh, spin-polarised) on 16 vCPUs (AMD EPYC), summing to 34 min.", "r²SCAN single point (17 atoms, 4×4×4 k-mesh): 8 s on 4 vCPUs (AMD EPYC).", "Together these used 12 vCPU-hours.", "Its runs, timed or not, include those on the perfect crystal."]}}